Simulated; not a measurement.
{"formula": "BaPd3Al2", "space_group": "P6/mmm", "property": "optical response and colour of a metal", "method": {"name": "r²SCAN", "program": "dft", "known_error": "In our tests on 21 metals, its reflectance near 633 nm missed the measured one by 4 percentage points in the median, but by 19 to 28 in copper, TiN and AuAl₂, and in an earlier test by 38 in VN."}, "notes": ["The spectrum is that of independent particles, without local fields or spin–orbit coupling. The free electrons' damping isn't calculated, but taken as 0.1 eV. The transitions between bands are smeared by 0.1 eV, and their lifetimes, which would smooth peaks and dips, are left out.", "A reflectance is a flat surface's at normal incidence, and the colour is that of its mirror reflection in daylight. They and ε are means over polarisations. The film is free-standing and has that mean ε, and the sunlight is AM1.5G. The sphere is far smaller than the wavelength, and a value for a range is a mean over photon energy.", "The lowest plasmon is taken as the first energy at which ε₁ rises through zero with an ε₂ under 2, or under 5 if that zero is sharp. The strongest peak of energy loss can lie far higher. Over 8 eV ε₁ often grazes zero, so the plasmon can be many eV wide, and another zero could have counted. Its energy hasn't been tested against measurement."], "structure": {"cell": {"a": 5.834, "c": 3.931}, "sites": [["Ba", "1a", 0, 0, 0], ["Pd", "3g", 0.5, 0, 0.5], ["Al", "2c", "1/3", "2/3", 0]], "relaxed_in": "r²SCAN", "starting_structure": "a calculated one from the Alexandria database"}, "values": {"unscreened_plasma_energy_of_free_electrons_eV": 4.66, "least_unscreened_plasma_energy_over_polarisations_eV": 2.46, "polarisation_of_plasmon_and_onset": "along c", "lowest_plasmon_eV": 16.54, "interband_onset_eV": null, "reflectance_percent": {"450 nm": 53, "550 nm": 64, "633 nm": 67, "650 nm": 68}, "permittivity_at_633_nm": {"ε1": -9.5, "ε2": 12}, "interband_ε2": {"0.5 eV": 37, "0.75 eV": 33, "1 eV": 27, "1.25 eV": 39, "1.5 eV": 20, "2 eV": 11, "3 eV": 5.5, "5 eV": 5.9}, "plasmonic_quality_−ε1/ε2_at_633_nm": 0.79, "colour_CIELAB": {"L*": 84, "a*": 0, "b*": 10, "C*": 10}, "sunlight_absorbed_by_an_opaque_piece_percent": 37, "daylight_through_a_10_nm_film_percent": 41, "width_of_hyperbolic_range_eV": 0.0, "absorption_of_a_small_sphere_in_water_um2_per_um3": {"400 to 700 nm": 31, "700 to 1350 nm": 4.5}, "mean_interband_ε2_from_800_to_2500_nm": 31}, "ground_state": {"method": "r²SCAN", "program": "dft", "energy_above_hull_meV_per_atom": 19, "magnetic_order": "none"}, "notes_on_the_results": {"notes": ["The free electrons' plasma energy is 4.66 eV (2.5 across c and 7.3 along c). The plasmon is given for light polarised along c, where the crystal conducts best. That polarisation's ε₁ first rises through zero at 3.53 eV, but with an ε₂ of 3.4 that is too damped to count as a plasmon. With such a loss a zero counts only if its width is under a fifth of its energy, and this one's width is 2.48 eV. The lowest zero that is sharp, or has little loss, is the plasmon at 16.54 eV.", "Up to 8 eV, the mean ε₂ of the transitions between bands has local peaks of 40 at 1.2 eV and 8.1 at 3.9 eV. For light polarised along c, the ε₂ of the transitions between bands is already over 1 at 0.3 eV, the lowest energy that is looked at, so no onset is given. A clear window, in which it stays under 1 just above the plasmon, is looked for only where the plasmon lies under 5 eV.", "At 633 nm, by axis, ε is −4.2 + 16i across c and −20 + 5.3i along c. Depending on the polarisation, it reflects 56% across c and 90% along c, a contrast of 34 points.", "Between 0.5 and 5 eV, a small sphere of it in water absorbs with its most prominent peak at 3.02 eV, where its cross-section for each volume is 83 μm² per μm³ and ε is −3.4 + 1.7i for the polarisation that absorbs most. The sphere's plasmon needs ε₁ near −3.5 and a small ε₂.", "From 4.11 eV to 5.02 eV, ε₁ is negative for one polarisation and positive for another, and that is the widest of several such stretches. But to count as hyperbolic it has to be larger in size than ε₂ in both, and no such range is 0.05 eV wide. Within that stretch it comes nearest at 4.66 eV, where ε is −2.0 + 7.3i across c and 1.6 + 5.9i along c."]}, "run_times": {"this_property": ["r²SCAN single point with independent-particle optics (6 atoms, 704 k-points, 93 bands, k·p interpolation between the k-points): 51 s on 4 vCPUs (AMD EPYC)."]}}